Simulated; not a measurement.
{"formula": "SiC", "space_group": "P3m1", "property": "lattice thermal conductivity", "of": {"temperature_K": 600}, "method": {"name": "the phonons' Boltzmann equation with three-phonon, four-phonon and isotope scattering, and wave-like tunnelling between branches, on forces from r²SCAN", "program": "The DFT code, phono3py 4.13 and FourPhonon 1.3, with our own scripts for the force constants", "known_error": "In our test of r²SCAN near 300 K on 44 crystals that are bonded in three dimensions, it lay typically 13% above single crystals' measured values and 50% above polycrystals', and one in ten was off by a factor of 2."}, "notes": ["The conductivity is a mean over directions, for the perfect lattice as it is at 0 K, whether or not that survives to this temperature.", "The force constants were fitted to the forces in 48 randomly displaced supercells, with Born charges found by perturbation theory with r²SCAN.", "The strongest bonds set the cubic forces' share, which says little of a loosely held atom.", "The carriers' medians are weighted by the heat that each mode carries, and that of the free path needn't be the product of the other two. These medians follow whichever modes still carry the heat, so more scattering can raise them.", "Branches are counted from the lowest at each wavevector.", "The phonons' mesh has 147 wavevectors, and a listed mode's share of the heat is that of all its equivalent wavevectors together. The modes nearest Γ also stand for the longer waves that the mesh misses, so their shares, and those of the lowest frequencies, depend on the mesh.", "Tunnelling between branches is in the conductivity, and is left out of the shares of the heat and of the medians.", "Wavevectors q are in the reciprocal axes of the conventional cell.", "The remaining notes are on the crystal's structure and ground state.", "The gap in r²SCAN is typically 20 to 30% too narrow, by our tests."], "caution": "Some of these results are doubtful; see the notes after them.", "structure": {"cell": {"a": 3.078, "c": 45.335}, "sites": [["Si", "1a", 0, 0, 0], ["Si", "1a", 0, 0, 0.1111], ["Si", "1a", 0, 0, 0.2223], ["Si", "1a", 0, 0, 0.3334], ["Si", "1a", 0, 0, 0.4445], ["Si", "1a", 0, 0, 0.5556], ["Si", "1a", 0, 0, 0.6668], ["Si", "1a", 0, 0, 0.7779], ["Si", "1b", "1/3", "2/3", 0.0556], ["Si", "1b", "1/3", "2/3", 0.2778], ["Si", "1b", "1/3", "2/3", 0.5001], ["Si", "1b", "1/3", "2/3", 0.7224], ["Si", "1b", "1/3", "2/3", 0.889], ["Si", "1c", "2/3", "1/3", 0.1667], ["Si", "1c", "2/3", "1/3", 0.389], ["Si", "1c", "2/3", "1/3", 0.6112], ["Si", "1c", "2/3", "1/3", 0.8334], ["Si", "1c", "2/3", "1/3", 0.9445], ["C", "1a", 0, 0, 0.0417], ["C", "1a", 0, 0, 0.1528], ["C", "1a", 0, 0, 0.2639], ["C", "1a", 0, 0, 0.375], ["C", "1a", 0, 0, 0.4862], ["C", "1a", 0, 0, 0.5973], ["C", "1a", 0, 0, 0.7084], ["C", "1a", 0, 0, 0.8196], ["C", "1b", "1/3", "2/3", 0.0974], ["C", "1b", "1/3", "2/3", 0.3196], ["C", "1b", "1/3", "2/3", 0.5419], ["C", "1b", "1/3", "2/3", 0.7641], ["C", "1b", "1/3", "2/3", 0.9308], ["C", "1c", "2/3", "1/3", 0.2085], ["C", "1c", "2/3", "1/3", 0.4308], ["C", "1c", "2/3", "1/3", 0.653], ["C", "1c", "2/3", "1/3", 0.8751], ["C", "1c", "2/3", "1/3", 0.9862]], "relaxed_in": "r²SCAN", "starting_structure": "a calculated one from the Materials Project"}, "values": {"conductivity_W_per_m_K": 150, "conductivity_by_axis_W_per_m_K": null, "isotopically_pure_conductivity_W_per_m_K": 150, "conductivity_in_100_nm_grains_W_per_m_K": 61, "frequency_below_which_heat_is_carried_in_100_nm_grains_cm-1": {"50%": 290, "90%": 471}, "percent_of_heat_by_the_lowest_three_branches_in_100_nm_grains": 12, "lattice_thermal_diffusivity_mm2_per_s": 44, "isochoric_heat_capacity_MJ_per_m3_K": 3.33, "heat_carriers": {"median_free_path_nm": 160, "median_speed_km_per_s": 6.6, "median_lifetime_ps": 15, "percent_of_heat_capacity_that_carries_half_the_heat": 1.6}, "frequency_below_which_heat_is_carried_cm-1": {"50%": 212, "90%": 381}, "percent_of_heat_by_frequency_cm-1": {"0 to 50": 8, "50 to 100": 5, "100 to 150": 26, "150 to 200": 9, "200 to 250": 17, "250 to 300": 11, "300 to 350": 11, "350 to 400": 4, "400 to 450": 3, "450 to 500": 2, "over 500": 4}, "percent_of_heat_by_branch": {"1": 11, "2": 10, "3": 5, "4": 7, "5": 6, "6": 5, "7 to 108": 56}, "modes_that_carry_the_most_heat": [{"branch": 4, "at": "q = (0, 0, 1/3)", "equivalent_wavevectors": 2, "frequency_cm-1": 36, "speed_km_per_s": 7.2, "lifetime_ps": 520, "percent_of_heat": 3.2}, {"branch": 5, "at": "q = (0, 0, 1/3)", "equivalent_wavevectors": 2, "frequency_cm-1": 36, "speed_km_per_s": 7.2, "lifetime_ps": 520, "percent_of_heat": 3.2}, {"branch": 1, "at": "q = (1/7, 0, 0)", "equivalent_wavevectors": 6, "frequency_cm-1": 127, "speed_km_per_s": 6.9, "lifetime_ps": 55, "percent_of_heat": 3.2}, {"branch": 2, "at": "q = (1/7, 0, 0)", "equivalent_wavevectors": 6, "frequency_cm-1": 133, "speed_km_per_s": 6.4, "lifetime_ps": 62, "percent_of_heat": 3.0}, {"branch": 1, "at": "q = (0, 1/7, 1/3)", "equivalent_wavevectors": 6, "frequency_cm-1": 129, "speed_km_per_s": 6.9, "lifetime_ps": 54, "percent_of_heat": 3.0}, {"branch": 1, "at": "q = (1/7, 0, 1/3)", "equivalent_wavevectors": 6, "frequency_cm-1": 129, "speed_km_per_s": 6.9, "lifetime_ps": 54, "percent_of_heat": 3.0}, {"branch": 2, "at": "q = (1/7, 0, 1/3)", "equivalent_wavevectors": 6, "frequency_cm-1": 134, "speed_km_per_s": 6.5, "lifetime_ps": 62, "percent_of_heat": 2.9}, {"branch": 2, "at": "q = (0, 1/7, 1/3)", "equivalent_wavevectors": 6, "frequency_cm-1": 134, "speed_km_per_s": 6.5, "lifetime_ps": 62, "percent_of_heat": 2.9}], "heat_capacity_weighted_anharmonic_linewidth_percent_of_frequency": 0.37, "cubic_forces_at_classical_thermal_displacements_percent_of_harmonic": 14, "four_phonon_percent_of_heat_carrying_phonons_scattering": 3, "tunnelling_percent_of_conductivity": 3}, "ground_state": {"method": "r²SCAN", "program": "dft", "energy_above_hull_meV_per_atom": 0, "magnetic_order": "none"}, "notes_on_the_results": {"notes": ["The values by direction aren't settled, since the mesh of phonons is too coarse for them.", "The conductivity would be 4% higher without four-phonon scattering, and 3% lower in the relaxation-time approximation.", "The grains' walls are taken to scatter every phonon. The conductivity in grains includes 4.4 W/(m K) of tunnelling, which was calculated again with the walls' scattering added to the modes' widths.", "By the fitted force constants, the lowest optical mode at Γ is 53 cm⁻¹, moving the atoms mostly perpendicular to c, with 70% of its kinetic energy on Si and 30% on C; and the lowest mode of the waves that double the cell, at A, is 27 cm⁻¹, moving the atoms mostly perpendicular to c, with 70% of its kinetic energy on Si and 30% on C. Under 40 cm⁻¹ the fit can be off by tens of cm⁻¹, and can hide a weak instability. A mode can be low because its atoms are heavy, so these shares needn't show which atom is held most loosely.", "A separate calculation of its harmonic spectrum, by frozen waves, found no imaginary mode at its own wavevectors."]}, "run_times": {"this_property": ["Drawing of randomly displaced supercells: 6 s on 4 vCPUs (Intel Xeon).", "r²SCAN single point, 52 runs: from 6 s (108 atoms, 9 k-points) to 76 s (180 atoms, 12 k-points) on 16 vCPUs, summing to 23 min.", "r²SCAN DFPT permittivity and Born charges with their ground state (36 atoms, 64 k-points, further k-points of its own for the field's response): 35 s on 16 vCPUs (AMD EPYC).", "phono3py and FourPhonon, phonon Boltzmann transport with three-phonon scattering and randomly sampled four-phonon processes, after a fit of force constants to given forces (36 atoms, 147 three-phonon q-points): 20 min on 16 vCPUs (AMD EPYC).", "Together these used 12 vCPU-hours."]}}